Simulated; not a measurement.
{"formula": "Cr2Ni3B6", "space_group": "Amm2", "property": "magnetic moments under pressure", "method": {"name": "r²SCAN, from cells of slightly less and more volume with the shape and atoms relaxed, at 0 K", "program": "dft", "known_error": "In our tests of r²SCAN on three strongly magnetic metals, the net moment's fall with pressure was within 12% of the measured one in two of them, but three times too small in YFe₂, and in 29 crystals whose d ln m/d ln V was 1 or more, another meta-GGA found no magnetic order in half, and typically differed by a factor of two in the rest."}, "notes": ["The remaining notes are on the crystal's structure and ground state.", "r²SCAN puts the magnetic metals Cr, Fe and Co too low in energy beside many of their compounds, so one that has been made can seem unstable, most of all where that element is among its competing phases.", "r²SCAN can give a metal moments that are too large, or that the real one lacks, and can choose the wrong order."], "structure": {"cell": {"a": 2.943, "b": 2.948, "c": 19.93}, "sites": [["Cr", "2a", 0, 0, 0], ["Cr", "2a", 0, 0, 0.3828], ["Ni", "2a", 0, 0, 0.6189], ["Ni", "2b", 0.5, 0, 0.1945], ["Ni", "2b", 0.5, 0, 0.8003], ["B", "2a", 0, 0, 0.2749], ["B", "2a", 0, 0, 0.7237], ["B", "2b", 0.5, 0, 0.09], ["B", "2b", 0.5, 0, 0.4573], ["B", "2b", 0.5, 0, 0.5439], ["B", "2b", 0.5, 0, 0.9084]], "relaxed_in": "r²SCAN", "starting_structure": "a calculated one from the Materials Project"}, "values": {"log_moment_slope_with_log_volume": 16.7, "hydrostatic_bulk_modulus_GPa": 249}, "ground_state": {"method": "r²SCAN", "program": "dft", "energy_above_hull_meV_per_atom": 36, "magnetic_order": "ferrimagnetic"}, "notes_on_the_results": {"notes": ["With 2% less and more volume (steps of 0.02 in ln V), and the shape and atoms relaxed, in the same magnetic order, the pressure changes by +5.24 and −4.71 GPa, which is a bulk modulus of 249 GPa. Each 1% of volume changes a by 0.49%, b by 0.30% and c by 0.22%.", "The integral of the spin density's size, which is 0.15 μB per atom, changes by −31.77% when squeezed and by +35.23% when stretched, so d ln m/d ln V is 16.75. The net moment changes by −0.225 and +0.277 μB per formula unit."]}, "run_times": {"this_property": ["r²SCAN relaxation in a fixed cell, 8 runs (22 atoms, 576 k-points, spin-polarised): from 2.3 min (3 steps) to 5.2 min (4 steps) on 16 vCPUs (AMD EPYC), summing to 33 min."]}}